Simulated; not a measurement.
{"formula": "LiAlGeS4", "space_group": "I-4", "property": "spin–orbit splittings at the band edges", "method": {"name": "r²SCAN with spin–orbit coupling", "program": "dft", "known_error": "In our tests on 11 semiconductors with no atom heavier than tellurium, r²SCAN's split-off energies were typically 5% under the measured ones (in Carrier and Wei, arXiv:cond-mat/0403409), while its gaps are usually too narrow, and its spin splittings have had only one test against measurement (Sakano et al., arXiv:1205.3005)."}, "notes": ["The bands, and so the gap, were made self-consistent with spin–orbit coupling, with no atom moved.", "Coordinates of k are in the reciprocal axes of the conventional cell.", "The remaining notes are on the crystal's structure and ground state.", "The gap in r²SCAN is typically 20 to 30% too narrow, by our tests."], "structure": {"cell": {"a": 5.556, "c": 9.741}, "sites": [["Li", "2a", 0, 0, 0], ["Al", "2c", 0, 0.5, 0.25], ["Ge", "2b", 0, 0, 0.5], ["S", "8g", 0.2281, 0.2351, 0.3684]], "relaxed_in": "r²SCAN", "starting_structure": "a calculated one, made by putting other elements into a structure from the Materials Project or the Crystallography Open Database and relaxing it with the learned potential PET-OMat"}, "values": {"r²SCAN_gap_without_the_coupling_eV": 3.08, "r²SCAN_gap_with_the_coupling_eV": 3.07, "valence_top_at": "near k = (0.58, 0, 0)", "conduction_bottom_at": "zone-boundary point k = (0, 0, 1)", "valence_spin_splitting_meV": 9, "conduction_spin_splitting_meV": 0, "conduction_spin_splitting_coefficient_α_eV_Å": "under 0.05"}, "ground_state": {"method": "r²SCAN", "program": "dft", "energy_above_hull_meV_per_atom": 17, "magnetic_order": "none"}, "notes_on_the_results": {"notes": ["Without the coupling, neither edge is a threefold level that lies clear of the other bands, so no split-off energy is given.", "Spins at the valence edge: the band's two branches lie 9.3 meV apart. The edge is a valley away from the k-points at which time reversal makes them meet, so it has no linear coefficient. Of such points the band comes nearest to the edge at Γ, 21 meV lower, near which its branches part by 2αk, with α of 0.11 eV Å across [0 0 1] and next to nothing along it.", "Spins at the conduction edge: the band's two branches lie within 1 meV of each other. Near the zone-boundary point k = (0, 0, 1) they have no splitting that is linear in k, or one with a coefficient under 0.05 eV Å. The fit gives about 0.006, which is too small to be resolved here."]}, "run_times": {"this_property": ["r²SCAN+SOC single point with band energies (7 atoms, 4×4×4 k-mesh, with a search for the band edges over many further k-points): 10 s on 16 vCPUs (Intel Xeon)."]}}